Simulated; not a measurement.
{"formula": "HfAu3", "space_group": "Pmmn", "property": "electron–phonon coupling and superconductivity", "method": {"name": "Harmonic phonons and their coupling to the electrons by linear response in PBEsol, with spin–orbit coupling, and then the isotropic Eliashberg equations, with an assumed μ* of 0.13, the conventional value (arXiv:cond-mat/9604124), which we take at the phonons' root mean square energy", "program": "dft", "known_error": "In our tests on 11 heavy superconductors it gave 0.4 to 3.4 times the measured transition temperatures, and typically 0.8 times."}, "notes": ["The mesh of phonons stands for a supercell 11 Å wide. The electrons' smearing of 0.4 eV, with which the phonons were calculated, can hide a weak charge-density wave. For the sums over the Fermi surface, the phonons and their coupling were interpolated onto a much denser mesh.", "A transition temperature of zero means that none was found down to 0.1 K.", "It's in PBEsol since we don't run r²SCAN's linear response with spin–orbit coupling."], "caution": "Some of these results are doubtful; see the notes after them.", "structure": {"origin_choice": 2, "cell": {"a": 4.825, "b": 6.06, "c": 4.915}, "sites": [["Hf", "2a", 0.25, 0.25, 0.1605], ["Au", "2b", 0.25, 0.75, 0.1558], ["Au", "4e", 0.25, 0.5021, 0.6633]], "relaxed_in": "r²SCAN", "starting_structure": "a calculated one from the Materials Project"}, "values": {"electron_phonon_coupling_lambda": 0.36, "lambda_by_the_element_that_moves": {"Hf": 0.08, "Au": 0.28}, "three_lowest_branches_share_of_lambda_percent": 31, "most_strongly_coupled_share_of_the_zone_that_gives_half_of_lambda_percent": 45, "superconducting_temperature_K": 0.0, "superconducting_temperature_at_other_mu_star_K": {"0.10": 0.2, "0.16": 0}, "superconducting_temperature_anisotropic_K": 0.0, "sommerfeld_coefficient_with_phonon_enhancement_mJ_per_K2_per_mol_of_formula_units": 5.0, "states_of_both_spins_at_fermi_level_per_eV_per_atom": 0.39, "plasma_energy_eV": 4.4, "root_mean_square_fermi_speed_1e6_m_per_s": 0.58, "coupling_weighted_logarithmic_mean_phonon_energy_meV": 9.3, "coupling_weighted_root_mean_square_phonon_energy_meV": 11, "lambda_times_mean_square_phonon_energy_meV2": 43, "phonon_energy_below_which_half_of_lambda_lies_meV": 9.4, "highest_phonon_energy_meV": 20}, "ground_state": {"method": "r²SCAN", "program": "dft", "energy_above_hull_meV_per_atom": 0, "magnetic_order": "none"}, "notes_on_the_results": {"notes": ["The values aren't for the structure given, but for the one to which it relaxes again in PBEsol without spin–orbit coupling, where its volume is 2.3% smaller.", "With an eighth of the points on the mesh for the Fermi surface, λ comes out within 1%. The full mesh's density of states is within 3% of the converged one. The phonons' own mesh wasn't refined. At q = (0, 0.5, 0), q = (0, 0.5, 0.5), q = (0.5, 0.5, 0) and q = (0.5, 0.5, 0.5) in the reciprocal axes of the cell that is given, where a distortion would double the primitive cell, the phonons are merely interpolated, so an instability there could be missed."]}, "run_times": {"this_property": ["PBEsol single point, 2 runs (8 atoms): 3 s (72 k-points) and 19 s (630 k-points) on 4 vCPUs.", "PBEsol relaxation (8 atoms, 240 k-points, 5 steps): 20 s on 4 vCPUs (Intel Xeon 6975P-C).", "PBEsol+SOC DFPT electron–phonon coupling with its ground state, Boltzmann resistivity and Eliashberg equations (8 atoms, 216 k-points, 8-point q-mesh, 4,096-point fine k- and q-mesh): 4.0 h on 60 vCPUs (Intel Xeon).", "Together these used 242 vCPU-hours."]}}